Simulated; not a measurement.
{"material": "amorphous SiO₂/largely crystalline HfO₂ with an oxide layer of 50% Ta and 50% Y", "family": "dipole layers between amorphous silica and largely crystalline hafnia", "design": {"dopant": "Y", "codopant": "Ta", "share": 50}, "added_cations_1e14_per_cm2": {"Ta": 3.63, "Y": 3.63}, "method": "Learned potentials made this structure. NEP89 quenched the two films, and PET-MAD relaxed them, and then, with every mass set to 25 u, melted the middle of the stack at 5000 K, held it at 3200 K for 4.5 ps, cooled it to 1400 K in 9 ps and then to 100 K, and relaxed it. r²SCAN at 500 eV (PAW, Γ point, dipole correction) then relaxed it for up to 12 steps, towards 0.12 eV/Å. Atoms tagged 0 stayed where the potentials put them, and those tagged 2 moved as one body. The undoped stacks' and crystalline oxides' values were calculated beforehand in the DFT code, with the same PAW files. A threshold shift is the vacuum step of a blank, which is the same stack with a layer of HfO₂, less this stack's.", "check_against_measurements": "This method missed its check: for six elements, differences between mean shifts were 0.32 V off, where 0.25 was allowed and predicting no change gives 0.44. That supports a large change's direction, and not its size. The other quantities are unchecked. Measured with Y alone, in other stacks: −0.14 V for 0.1 nm of its oxide, and −0.22 V for 0.7 nm (Zheng et al., IEEE Transactions on Electron Devices, 2022).", "limits": "There is no silicon channel, gate metal or fixed charge, and the layer was put at the interface by hand. The potentials have no explicit long-range electrostatics. PET-MAD's energies favour large dipoles more than r²SCAN's do, so it probably exaggerates differences between layers. The slab's free faces can set its gap. The melt's height is fixed by an assumed volume for each oxide, which the added thickness mostly repeats.", "note": "This is one small glass. Its step scatters from glass to glass by 0.6 to 1.2 V, depending on the layer, so only the mean of many is a prediction. A state's shares are as the DFT code divides it among the atoms, and another division would give other shares.", "zero_of_the_shifts": "The blank only adds HfO₂ to HfO₂, which should shift nothing, yet its vacuum step lies 0.26 ± 0.05 V from that of the stack with no layer, for an unknown cause. So the zero of these shifts is unsure by about that much, and those from the blank were mostly more negative than the measured ones. This layer's mean shift is negative from the blank and positive from the stack with no layer, so the calculation doesn't show which way it moves a threshold.", "threshold_shift_of_all_cells_V": {"mean": -0.255, "standard_error": 0.076, "cells": 125, "mean_from_the_stack_with_no_layer": 0.014}, "r2SCAN": {"vacuum_step_hafnia_less_silica_eV": -0.413, "slab_gap_eV": 3.892, "highest_filled_state_shares": {"O": 0.95, "Si": 0.0, "Hf": 0.05, "Ta": 0.0, "Y": 0.0}, "lowest_empty_state_shares": {"O": 0.34, "Si": 0.01, "Hf": 0.04, "Ta": 0.59, "Y": 0.02}, "threshold_shift_V": -0.642, "largest_force_left_eV_per_angstrom": 0.095, "dopants": {"Ta": {"effective_coordination_number": 4.91, "oxygen_bond_angstrom": 1.934, "share_of_its_oxygens_on_Si": 0.22, "share_of_its_oxygens_on_Hf": 0.56}, "Y": {"effective_coordination_number": 5.41, "oxygen_bond_angstrom": 2.269, "share_of_its_oxygens_on_Si": 0.25, "share_of_its_oxygens_on_Hf": 0.65}}, "Si_O_Si_bridges": 45, "oxygens_on_one_Si": 6, "O_O_bonds": 0}, "structure_from_the_learned_potentials": {"cell_angstrom": [10.5, 10.5, 30.0], "elements": "O Si O O O Si Si Si Si O O Si O O Si O O Si O O O Si O O O O O Si Si Si O O O O O Si O Si O Si O O O Si Si O O O Si Si O O Si O Si O O O O O O Si O O Si O O O O O O Si Hf O O Hf O Hf O Hf O O Hf O Hf O O O O O Hf Hf Hf O O Hf O O O Hf O Hf O Hf O O O O Hf Hf Hf Hf O Hf O O O Hf O O O O O Hf O Hf O O O O Hf O O O O Hf O O O O O Hf O O O O Ta O Ta O Ta O O O O O Y O O O O O Y O O Y Ta Y", "tags": "000101101000011110101101111000110100010111000001100111101000011001010111222211211122221111112221221122221111221112222112212122111112211121222211111111111111111111111111", "positions_angstrom": [[9.705, 2.914, 5.502], [5.353, 4.503, 6.913], [2.316, 9.972, 6.027], [5.819, 3.688, 10.905], [0.91, 6.389, 7.843], [1.261, 5.221, 13.24], [6.482, 0.11, 11.458], [0.956, 6.766, 6.244], [2.346, 7.496, 11.682], [6.154, 0.969, 8.108], [7.594, 1.298, 5.94], [10.492, 2.656, 8.652], [0.578, 3.699, 7.557], [8.089, 8.188, 10.752], [4.791, 2.478, 11.324], [1.682, 7.367, 10.223], [2.41, 10.304, 10.382], [9.18, 1.547, 6.279], [5.569, 10.097, 10.227], [6.654, 5.392, 6.534], [1.469, 1.666, 14.018], [2.951, 9.7, 11.774], [1.204, 1.643, 9.03], [1.653, 8.813, 12.471], [8.233, 7.197, 13.252], [5.704, 1.368, 12.18], [0.291, 4.624, 12.081], [7.882, 5.614, 7.539], [3.874, 9.891, 6.564], [2.011, 6.292, 9.028], [9.827, 2.402, 16.997], [6.676, 6.091, 10.352], [5.508, 2.968, 6.396], [2.389, 6.177, 12.534], [10.183, 0.298, 5.929], [0.75, 9.684, 6.492], [4.953, 0.424, 5.861], [8.071, 6.841, 9.864], [9.308, 1.839, 7.877], [2.762, 2.644, 13.718], [10.381, 0.088, 10.562], [3.501, 2.795, 12.226], [0.666, 5.363, 5.42], [6.073, 1.426, 6.543], [3.725, 6.947, 6.726], [9.153, 5.271, 6.694], [5.13, 4.514, 8.534], [1.552, 4.939, 9.815], [0.041, 4.809, 10.507], [10.303, 4.247, 6.236], [4.221, 5.457, 6.268], [9.939, 3.408, 9.96], [1.079, 0.102, 9.476], [7.932, 0.639, 11.016], [6.292, 4.653, 9.683], [3.804, 10.355, 8.128], [9.615, 1.559, 12.856], [2.442, 7.147, 5.79], [4.506, 8.368, 6.489], [0.769, 9.697, 8.126], [0.193, 8.203, 6.026], [8.07, 8.489, 12.362], [6.676, 9.436, 12.605], [7.91, 7.113, 8.19], [4.909, 0.551, 9.077], [3.763, 8.296, 11.48], [7.689, 4.542, 8.76], [4.342, 1.823, 9.905], [3.37, 6.848, 8.322], [10.314, 3.733, 14.929], [9.466, 6.014, 10.2], [9.364, 0.402, 11.765], [0.921, 6.602, 24.141], [0.912, 2.6, 22.573], [0.92, 5.126, 22.757], [4.418, 1.348, 24.154], [5.798, 3.808, 16.499], [2.771, 0.014, 19.092], [2.67, 5.452, 24.573], [0.888, 2.832, 20.452], [4.472, 1.143, 19.007], [7.518, 3.539, 18.479], [6.168, 4.012, 23.047], [6.17, 0.2, 24.58], [0.917, 1.345, 24.153], [7.916, 10.379, 22.759], [6.136, 3.516, 20.829], [2.438, 1.416, 20.527], [2.739, 9.223, 20.88], [2.707, 3.93, 20.911], [3.339, 7.806, 16.754], [4.216, 2.56, 20.435], [7.919, 6.601, 24.144], [4.415, 7.849, 22.566], [0.918, 10.38, 22.752], [0.437, 4.101, 16.969], [2.667, 2.642, 24.528], [7.914, 2.602, 22.568], [2.475, 6.713, 20.425], [10.096, 0.439, 17.917], [6.171, 7.891, 24.521], [7.918, 1.35, 24.152], [4.42, 10.376, 22.764], [2.668, 4.01, 23.052], [9.627, 3.66, 20.969], [6.733, 6.353, 17.754], [10.17, 1.38, 19.695], [4.914, 7.236, 15.465], [6.168, 9.263, 23.049], [9.668, 9.266, 23.038], [10.482, 7.702, 17.436], [2.852, 5.316, 18.977], [1.8, 6.706, 17.858], [4.419, 6.596, 24.148], [2.662, 7.894, 24.518], [9.661, 2.646, 24.53], [7.914, 7.851, 22.559], [0.95, 8.015, 20.413], [7.653, 6.268, 20.253], [9.67, 5.457, 24.571], [4.418, 5.125, 22.758], [2.32, 3.932, 16.705], [9.669, 7.897, 24.508], [4.393, 7.936, 20.41], [4.415, 2.598, 22.568], [2.667, 9.262, 23.044], [7.441, 5.583, 15.212], [5.819, 1.212, 16.482], [1.02, 4.179, 18.953], [6.238, 8.817, 20.664], [8.212, 8.14, 19.999], [9.67, 0.202, 24.569], [6.169, 5.45, 24.572], [9.675, 9.063, 20.987], [1.835, 1.074, 17.714], [6.453, 5.08, 19.39], [2.664, 0.2, 24.572], [4.098, 5.928, 17.362], [7.918, 5.129, 22.756], [0.921, 7.851, 22.555], [6.166, 2.643, 24.522], [9.667, 4.014, 23.052], [8.03, 2.021, 15.14], [9.012, 9.092, 18.233], [2.22, 4.151, 13.943], [10.39, 0.304, 15.707], [5.808, 5.773, 16.294], [9.195, 8.065, 15.732], [9.936, 1.943, 14.747], [0.326, 6.202, 14.107], [7.287, 2.299, 16.899], [3.866, 8.718, 18.516], [7.996, 1.05, 18.145], [10.053, 7.048, 19.385], [0.999, 9.312, 18.746], [4.259, 3.755, 18.838], [3.864, 2.474, 17.034], [9.268, 9.537, 12.662], [3.91, 2.15, 14.752], [3.645, 9.688, 15.665], [3.478, 0.05, 12.989], [1.455, 8.308, 16.048], [5.087, 0.293, 14.568], [9.905, 5.837, 16.671], [4.788, 6.093, 19.885], [8.135, 2.28, 20.243], [9.079, 6.479, 14.9], [1.707, 9.921, 14.645]]}, "structure_after_r2SCAN": {"cell_angstrom": [10.5, 10.5, 30.0], "elements": "O Si O O O Si Si Si Si O O Si O O Si O O Si O O O Si O O O O O Si Si Si O O O O O Si O Si O Si O O O Si Si O O O Si Si O O Si O Si O O O O O O Si O O Si O O O O O O Si Hf O O Hf O Hf O Hf O O Hf O Hf O O O O O Hf Hf Hf O O Hf O O O Hf O Hf O Hf O O O O Hf Hf Hf Hf O Hf O O O Hf O O O O O Hf O Hf O O O O Hf O O O O Hf O O O O O Hf O O O O Ta O Ta O Ta O O O O O Y O O O O O Y O O Y Ta Y", "tags": "000101101000011110101101111000110100010111000001100111101000011001010111222211211122221111112221221122221111221112222112212122111112211121222211111111111111111111111111", "positions_angstrom": [[9.705, 2.914, 5.502], [5.353, 4.503, 6.913], [2.316, 9.972, 6.027], [5.866, 3.69, 10.89], [0.91, 6.389, 7.843], [1.334, 5.238, 13.168], [6.53, 0.117, 11.42], [0.956, 6.766, 6.244], [2.376, 7.512, 11.63], [6.154, 0.969, 8.108], [7.594, 1.298, 5.94], [10.492, 2.656, 8.652], [0.578, 3.699, 7.557], [8.11, 8.215, 10.722], [4.839, 2.484, 11.286], [1.667, 7.392, 10.187], [2.443, 10.323, 10.348], [9.18, 1.547, 6.279], [5.594, 10.097, 10.21], [6.654, 5.392, 6.534], [1.564, 1.728, 13.966], [2.999, 9.703, 11.726], [1.204, 1.643, 9.03], [1.712, 8.824, 12.441], [8.305, 7.19, 13.184], [5.756, 1.378, 12.134], [0.316, 4.628, 12.058], [7.882, 5.614, 7.539], [3.874, 9.891, 6.564], [2.011, 6.292, 9.028], [10.247, 2.424, 16.817], [6.682, 6.109, 10.337], [5.508, 2.968, 6.396], [2.462, 6.153, 12.403], [10.183, 0.298, 5.929], [0.75, 9.684, 6.492], [4.953, 0.424, 5.861], [8.084, 6.856, 9.859], [9.308, 1.839, 7.877], [2.865, 2.685, 13.652], [10.406, 0.066, 10.554], [3.536, 2.814, 12.142], [0.666, 5.363, 5.42], [6.073, 1.426, 6.543], [3.725, 6.947, 6.726], [9.153, 5.271, 6.694], [5.13, 4.514, 8.534], [1.559, 4.936, 9.797], [0.047, 4.814, 10.493], [10.303, 4.247, 6.236], [4.221, 5.457, 6.268], [9.939, 3.413, 9.95], [1.093, 0.101, 9.472], [7.976, 0.654, 10.997], [6.302, 4.669, 9.678], [3.804, 10.355, 8.128], [9.708, 1.578, 12.82], [2.442, 7.147, 5.79], [4.506, 8.368, 6.489], [0.769, 9.697, 8.126], [0.193, 8.203, 6.026], [8.113, 8.499, 12.337], [6.714, 9.455, 12.581], [7.91, 7.113, 8.19], [4.909, 0.551, 9.077], [3.794, 8.301, 11.397], [7.689, 4.542, 8.76], [4.363, 1.835, 9.878], [3.37, 6.848, 8.322], [10.417, 3.849, 14.786], [9.474, 6.018, 10.187], [9.407, 0.418, 11.76], [1.17, 6.726, 23.972], [1.161, 2.724, 22.404], [1.169, 5.249, 22.588], [4.668, 1.472, 23.985], [5.909, 3.813, 16.321], [3.041, 0.079, 18.907], [2.919, 5.576, 24.405], [1.129, 2.918, 20.298], [4.759, 1.177, 18.911], [7.676, 3.604, 18.279], [6.417, 4.135, 22.878], [6.419, 0.324, 24.411], [1.166, 1.469, 23.984], [8.165, 10.503, 22.59], [6.374, 3.628, 20.652], [2.663, 1.517, 20.299], [2.982, 9.335, 20.709], [2.948, 4.03, 20.756], [3.485, 7.811, 16.612], [4.463, 2.637, 20.273], [8.168, 6.725, 23.975], [4.664, 7.973, 22.397], [1.168, 10.504, 22.583], [0.69, 4.188, 16.818], [2.916, 2.766, 24.359], [8.163, 2.726, 22.399], [2.715, 6.831, 20.31], [10.254, 0.466, 17.78], [6.42, 8.015, 24.352], [8.167, 1.474, 23.983], [4.668, 10.5, 22.596], [2.918, 4.134, 22.883], [9.877, 3.783, 20.789], [6.875, 6.383, 17.534], [10.409, 1.502, 19.496], [5.002, 7.198, 15.251], [6.417, 9.387, 22.88], [9.917, 9.39, 22.869], [10.621, 7.737, 17.318], [3.08, 5.407, 18.904], [1.963, 6.744, 17.76], [4.668, 6.72, 23.98], [2.911, 8.018, 24.35], [9.91, 2.77, 24.361], [8.163, 7.975, 22.39], [1.178, 8.137, 20.257], [7.861, 6.34, 20.06], [9.919, 5.58, 24.402], [4.667, 5.249, 22.589], [2.521, 3.987, 16.429], [9.918, 8.021, 24.34], [4.615, 8.023, 20.257], [4.664, 2.722, 22.4], [2.916, 9.386, 22.875], [7.573, 5.542, 15.066], [5.918, 1.189, 16.342], [1.301, 4.214, 18.77], [6.463, 8.91, 20.521], [8.425, 8.22, 19.928], [9.919, 0.326, 24.4], [6.418, 5.574, 24.403], [9.929, 9.193, 20.826], [2.222, 1.068, 17.424], [6.653, 5.175, 19.198], [2.913, 0.324, 24.404], [4.27, 5.971, 17.245], [8.167, 5.253, 22.587], [1.17, 7.975, 22.386], [6.414, 2.766, 24.354], [9.916, 4.137, 22.884], [8.186, 2.119, 15.091], [9.167, 9.15, 18.139], [2.334, 4.193, 13.845], [10.494, 0.298, 15.616], [5.924, 5.777, 16.099], [9.265, 8.061, 15.647], [10.112, 2.025, 14.706], [0.465, 6.298, 14.008], [7.33, 2.332, 16.754], [4.074, 8.753, 18.35], [8.231, 1.148, 17.952], [10.27, 7.135, 19.288], [1.192, 9.423, 18.578], [4.445, 3.805, 18.677], [3.984, 2.505, 16.883], [9.293, 9.556, 12.65], [4.036, 2.144, 14.624], [3.802, 9.643, 15.528], [3.555, 0.071, 12.908], [1.582, 8.314, 15.932], [5.215, 0.256, 14.453], [10.05, 5.878, 16.579], [5.007, 6.176, 19.748], [8.381, 2.429, 20.074], [9.206, 6.468, 14.819], [1.835, 9.973, 14.621]]}, "run_times": ["melt and quench of 2 cells with the learned potential PET-MAD, 64 runs (168 atoms): 2,266 to 6,217 s each on 4 vCPUs (AMD EPYC, Intel Xeon).", "r²SCAN relaxation, 128 runs (168 atoms): 132 to 744 s each on 16 vCPUs (AMD EPYC, Intel Xeon).", "HSE06 single point, 4 runs (168 atoms): 416 to 631 s each on 16 vCPUs (AMD EPYC)."]}